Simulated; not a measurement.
{"formula": "MoCoNi", "space_group": "Imm2", "property": "magnetocrystalline anisotropy and orbital moments", "method": {"name": "r²SCAN with spin–orbit coupling, in the projected form, by second variation, summed by tetrahedra", "program": "dft", "known_error": "On 20 ferromagnetic metals in our tests, given their measured structures and orders, it had the measured easy direction for 16 and the anisotropy constant within a factor of two for 10, but another order can reverse its sign. r²SCAN has no unique form for spins that can tilt. On 60 random magnets with small cells, in the DFT code but with smearing, older PAW data and coarser k-meshes, the spin–orbit part in its multicollinear form, which we trust less, differed from the projected form's by a median of 21%, and had the other sign for 6. In the projected form, second variation came within 10% of self-consistent runs for 56 of the 58 of those that had both."}, "notes": ["The anisotropy is for 0 K, and includes the dipolar energy. We haven't tested the orbital moments against measurements.", "The remaining notes are on the crystal's structure and ground state.", "r²SCAN puts the magnetic metals Cr, Fe and Co too low in energy beside many of their compounds, so one that has been made can seem unstable, most of all where that element is among its competing phases.", "r²SCAN can give a metal moments that are too large, or that the real one lacks, and can choose the wrong order."], "structure": {"cell": {"a": 2.667, "b": 3.531, "c": 7.723}, "sites": [["Mo", "2a", 0, 0, 0], ["Co", "2a", 0, 0, 0.3295], ["Ni", "2a", 0, 0, 0.6703]], "relaxed_in": "r²SCAN", "starting_structure": "a calculated one from the Alexandria database"}, "values": {"anisotropy_constant_MJ_per_m3": 0.24, "anisotropy_energy_meV_per_magnetic_atom": 0.055, "easy_axis": "c", "hard_axis": "[1 −0.32 0]", "direction_is_clear_of_the_k_point_error": true, "orbital_moments_μB": {"spins along c": {"Co": 0.074, "Ni": 0.009}, "spins along [0.57 1 0]": {"Co": 0.052, "Ni": 0.004}}}, "ground_state": {"method": "r²SCAN", "program": "dft", "energy_above_hull_meV_per_atom": 105, "magnetic_order": "antiferromagnetic"}, "notes_on_the_results": {"notes": ["In the calculated order, spins are opposed in all of the Co–Co pairs at 2.67 Å and in all at 3.53 Å. The real crystal's pattern can be another.", "Spin–orbit coupling is added to the collinear state by second variation. In r²SCAN the spin moments within atomic spheres are Mo ±0.11, Co ±1.28, Ni ±0.11 μB.", "The easiest direction is c. Spins along [0.57 1 0] cost 0.055 meV per magnetic atom more, and along [1 −0.32 0], the hardest, 0.121. The barrier between the first two is K = 0.241 MJ/m³, to within about 0.010 from the k-points and how they are summed. The order has less symmetry than the crystal, and this is for the domain whose spins are reversed by the shortest step along [1 −1 1] and kept by that along [111].", "In meV per magnetic atom, the energy along [0.57 1 0] less that along c is made of +0.057 from spin–orbit coupling in second variation with smearing, −0.004 from removing the smearing and +0.003 from the dipolar fields between the atoms (without a sample's shape). Half the change in each element's spin–orbit energy is Mo +0.053, Co +0.025, Ni −0.020. That splits what two elements cause together equally between them, and would add up to the first part if second order were exact.", "Orbital moments are means over a site's atoms, projected on orthogonalised (Löwdin) atomic orbitals, in second variation, and positive where parallel to the atom's spin.", "The dipolar part is summed over the spin density of the run without spin–orbit coupling. It leaves out each atom's field on itself, taking an atom to be all the points that lie nearest to it. With touching spheres as the atoms, it would be +0.002 meV per magnetic atom, in place of +0.003.", "In its projected form, r²SCAN sees the spin density only along the direction that is being tested, so a tilt of the spins away from that direction has no exchange field.", "The finest k-mesh has 4,200 points. The directions' energies are summed on it by tetrahedra, which have no smearing but converge more slowly with the k-mesh. The density, the spin and orbital moments and the elements' shares have a Gaussian smearing of 0.1 eV. The PAW data and the cutoff, of 561 eV, are the defaults of the DFT code."]}, "run_times": {"this_property": ["r²SCAN single point (6 atoms, 525 k-points, spin-polarised): 43 s on 4 vCPUs (Intel Xeon).", "NumPy and SciPy, dipolar sum over the spin density: 3 s on 4 vCPUs (Intel Xeon).", "r²SCAN single point with force-theorem magnetic anisotropy, continued from the converged state (6 atoms, 525 k-points, 4,200-point k-mesh for the non-self-consistent bands, spin-polarised): 7.6 min on 4 vCPUs (Intel Xeon).", "Together these used 33 vCPU-minutes."]}}